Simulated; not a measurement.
{"formula": "WB2", "space_group": "R-3m", "property": "electric field gradients and quadrupole couplings", "method": {"name": "r²SCAN", "program": "dft", "known_error": "In our tests on 74 crystals, 83 quadrupole couplings of various elements lay typically 10% from the measured ones, and within 25% four times in five, though small ones can be far off."}, "notes": ["The gradients are for atoms at rest. Vzz is the tensor's principal value of largest size. A coupling is the size of eQVzz/h, for the isotope's tabulated quadrupole moment Q (Stone, IAEA, INDC(NDS)-0833, 2021). A site's number counts its element's sites in the structure's order.", "Spin–orbit coupling is left out, which can move the gradients at and beside W. In our tests it moved some heavy elements' by next to nothing, and Bi's in Bi₂Se₃ by over half.", "We haven't compared a gradient at W with measurement, so the known error doesn't cover it."], "caution": "Some of these results are doubtful; see the notes after them.", "values": {"sites": {"W": {"Vzz_1e21_V_per_m2": -10.3, "asymmetry": 0.0}, "B1": {"Vzz_1e21_V_per_m2": -0.69, "asymmetry": 0.0, "Vzz_axis": "along c", "isotope": "11B", "quadrupole_coupling_size_MHz": 0.676, "highest_NQR_line_MHz": 0.338}, "B2": {"Vzz_1e21_V_per_m2": 0.14, "asymmetry": 0.0, "Vzz_axis": "along c", "isotope": "11B", "quadrupole_coupling_size_MHz": 0.134, "highest_NQR_line_MHz": 0.067}}}, "structure": {"cell": {"a": 3.009, "c": 20.951}, "sites": [["W", "6c", 0, 0, 0.0761], ["B", "6c", 0, 0, 0.1818], ["B", "6c", 0, 0, 0.332]], "relaxed_in": "r²SCAN", "starting_structure": "a calculated one from the Alexandria database"}, "ground_state": {"method": "r²SCAN", "program": "dft", "energy_above_hull_meV_per_atom": 28, "magnetic_order": "none"}, "notes_on_the_results": {"notes": ["By Löwdin's projections, B1's p orbital along the axis of Vzz holds 0.96 electrons, and the two across it 0.78 each on average; B2's p orbital along the axis of Vzz holds 0.92 electrons, and the two across it 0.87 each on average. These counts move charge from anions to cations, so they compare only between sites with like neighbours, and to about 0.03 electron. In our tests an imbalance of under 0.2 electron followed the gradient poorly.", "At W, a coarser mesh of k-points may change the gradient by up to a quarter, or by 0.04 × 10²¹ V/m² where it is small.", "The remaining notes are on the crystal's structure and ground state.", "The crystal lies 28 meV per atom above another structure of this formula, one from our own calculations in space group P6_3/mmc."]}, "run_times": {"this_property": ["r²SCAN single point with electric field gradients (6 atoms, 7,744 k-points): 9 s on 16 vCPUs (AMD EPYC).", "r²SCAN single point with electric field gradients (6 atoms, 3,888 k-points): 11 s on 4 vCPUs (AMD EPYC).", "r²SCAN single point (6 atoms, 2,000 k-points): 10 s on 4 vCPUs (AMD EPYC).", "Together these used 3.8 vCPU-minutes."]}}